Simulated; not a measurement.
{"formula": "SrMnF6", "space_group": "R-3", "property": "magnetic ground state among collinear orders", "method": {"name": "r²SCAN+U (U = 1.7 eV on Mn)", "program": "dft", "known_error": "On oxides and halides with a U in our tests, it told rightly whether a magnet has a net moment or is an antiferromagnet in 158 of 184, missed measured ordered moments by 0.3 μB on average, and gave an order to 10 of 11 that really have none. Its competing phases and elements may have used one too. Put on one zero, their energies agreed within 0.13 meV per atom in nine of ten, but about one magnetic run in fifty ended in another state."}, "notes": ["The moments are spins alone, and a site's is that within a sphere whose radius is about 0.4 of its atom's shortest bond.", "In our tests on five chlorides and bromides, the gap in r²SCAN with a U was up to 1.5 eV too narrow. We have tested no fluoride, whose gap may be several eV too narrow."], "caution": "Some of these results are doubtful; see the notes after them.", "values": {"magnetic_order": "ferromagnetic", "kind_of_order_is_decided_in_this_method": false, "net_moment_μB_per_formula_unit": 3.0, "magnetisation_T": 0.3, "site_moments_μB": {"Mn": 2.5}}, "structure": {"cell": {"a": 5.235, "c": 14.668}, "sites": [["Sr", "3a", 0, 0, 0], ["Mn", "3b", 0, 0, 0.5], ["F", "18f", -0.0306, 0.2644, 0.5718]], "relaxed_in": "r²SCAN+U (U = 1.7 eV on Mn)", "starting_structure": "a calculated one, made by putting other elements into a structure from the Materials Project or the Crystallography Open Database and relaxing it with the learned potential PET-OMat"}, "ground_state": {"method": "r²SCAN+U", "program": "dft", "energy_above_hull_meV_per_atom": 30}, "notes_on_the_results": {"notes": ["The lowest orders that were compared lie within 1 meV per magnetic atom of each other, so in this method the crystal would order only below about 10 K, if at all, unless other pairs of spins couple more strongly.", "The crystal lies 30 meV per atom above another structure of this formula, one built by analogy with a form of SrCrF₆, in space group R-3m.", "The magnetic order is undecided, since the lowest states are too close to rank with confidence. One of them has opposed spins and no net moment, and the values are for another.", "This is the lowest state found from nine collinear starts. With the full k-points, and relaxed only where that promised a gain, the best other state, in which the share of Mn–Mn pairs that are opposed is 2/3 at 5.24 Å and 1/3 at 5.75 Å, lies within 0.1 meV per Mn of it. The gap depends on the order: in r²SCAN+U and on the same k-points, another state, with opposed spins and no net moment, has a gap that is 0.10 eV wider."]}}